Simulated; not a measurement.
{"formula": "Rb5AgBi2", "space_group": "P6_3/mmc", "property": "band gap", "method": {"name": "HSE06, without phonons or spin–orbit coupling, but for the values that name the coupling", "program": "dft", "known_error": "In our tests on 56 compounds of Tl, Pb or Bi, HSE06 without spin–orbit coupling missed the measured gap by 0.5 eV on average, and was usually too wide."}, "notes": ["The change that spin–orbit coupling makes to the gap is from HSE06 made self-consistent with it.", "The gap with the coupling is the one to compare with measurement.", "In our tests on 16 gaps under 4 eV, HSE06 with the coupling was 0.2 eV narrower than measured on average, and it can be 1 eV narrower in an ionic crystal."], "caution": "Some of these results are doubtful; see the notes after them.", "values": {"band_gap_eV": 0.5, "gap_type": "indirect", "valence_top_at": "M", "conduction_bottom_at": "Γ", "least_direct_gap_eV": 0.63, "least_direct_gap_at": "Γ", "band_gap_with_spin_orbit_eV": 0.14, "gap_type_with_spin_orbit": "direct, or nearly so", "least_direct_gap_with_spin_orbit_eV": 0.14}, "structure": {"cell": {"a": 6.291, "c": 21.394}, "sites": [["Rb", "2c", "1/3", "2/3", 0.25], ["Rb", "4e", 0, 0, 0.1504], ["Rb", "4f", "1/3", "2/3", 0.0509], ["Ag", "2d", "1/3", "2/3", 0.75], ["Bi", "4f", "1/3", "2/3", 0.6218]], "relaxed_in": "r²SCAN+rVV10", "starting_structure": "a calculated one, made by putting other elements into a structure from the Materials Project or the Crystallography Open Database and relaxing it with the learned potential PET-OMat"}, "ground_state": {"method": "r²SCAN+rVV10", "program": "dft", "energy_above_hull_meV_per_atom": 18, "band_gap_eV": 0.3, "band_gap_with_spin_orbit_eV": 0.0, "magnetic_order": "none"}, "notes_on_the_results": {"notes": ["In so narrow a gap the coupling may have inverted the bands, which this calculation doesn't check.", "The remaining notes are on the crystal's structure and ground state.", "The crystal lies 18 meV per atom above another structure of this formula, one from Alexandria in space group R-3m.", "Spin–orbit coupling takes the ground state's density of states at the Fermi level from 0.00 to 0.04 per eV per atom."]}, "run_times": {"this_property": ["HSE06 single point with band energies (16 atoms, 32 k-points, bands at 2 k-points): 40 s on 32 vCPUs (AMD EPYC).", "HSE06 single point with band energies, 2 runs (16 atoms, bands at 4 k-points): 30 s (16 k-points) and 32 s (9 k-points) on 16 vCPUs (AMD EPYC).", "HSE06+SOC single point (16 atoms, 16 k-points): 1.8 min on 32 vCPUs (AMD EPYC).", "HSE06+SOC single point with band energies, 2 runs (16 atoms, 16 k-points, bands at 3 k-points): 4.8 to 5.4 min each on 16 vCPUs (AMD EPYC).", "Together these used 4.3 vCPU-hours."]}}